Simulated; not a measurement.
{"formula": "Nb2Rh2GaSb", "space_group": "I-42d", "property": "Bader charges", "method": {"name": "r²SCAN, with Bader's analysis of the density", "program": "our DFT code", "known_error": "In our tests on over 100 crystals, our DFT code's and VASP's mean charges of an element differed by 0.01 e in the median, and by about 0.3 e at most, in perchlorates, where our DFT code's match a calculation with all the electrons."}, "notes": ["A Bader charge is not an oxidation state: in a salt it's usually smaller, and in an alloy it also counts how the atoms share the space.", "Our own script averages the atoms' charges, and gives any maximum of the density on a bond between two like atoms of a non-metal or metalloid to those atoms.", "The values leave out spin–orbit coupling.", "The remaining notes are on the crystal's structure and ground state.", "In an intermetallic compound, boride, carbide or silicide of a transition metal, the gap in r²SCAN can be too wide as well as too narrow."], "values": {"mean_charges_e": {"Nb": 1.34, "Rh": -1.32, "Ga": 0.08, "Sb": -0.12}, "mean_basin_volumes_Å3": {"Nb": 15.3, "Rh": 20.8, "Ga": 16.6, "Sb": 22.8}}, "structure": {"cell": {"a": 6.069, "c": 12.111}, "sites": [["Nb", "8c", 0, 0, 0.2441], ["Rh", "8d", 0.2461, 0.25, 0.125], ["Ga", "4a", 0, 0, 0], ["Sb", "4b", 0, 0, 0.5]], "relaxed_in": "r²SCAN", "starting_structure": "a calculated one from the Open Quantum Materials Database"}, "ground_state": {"method": "r²SCAN", "program": "our DFT code", "energy_above_hull_meV_per_atom": 3, "magnetic_order": "none"}, "run_times": {"this_property": ["Our DFT code, r²SCAN single point with Bader charges (12 atoms, 200 k-points): 38 s on 4 vCPUs (AMD EPYC)."]}}